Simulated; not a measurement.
{"formula": "Na4MgGe2Se6", "space_group": "C2", "property": "piezoelectric response", "method": {"name": "r²SCAN, from the Berry phases and stresses of strained cells, the Born charges and the vibrations at Γ, at 0 K", "program": "dft", "known_error": "In our tests of r²SCAN on three crystals like wurtzite, d₃₃ was 2 to 20% from the measured one, and a soft crystal's coefficients, or those whose electrons' and atoms' parts largely cancel, can be much further off."}, "notes": ["The coefficients are the independent ones of one domain, in Voigt's notation, with x along a and y in the plane of a and b. e is for a held strain, and d for a free crystal. Both change sign in the inverted crystal.", "The remaining notes are on the crystal's structure and ground state.", "The gap in r²SCAN is typically 20 to 30% too narrow, by our tests."], "caution": "Some of these results are doubtful; see the notes after them.", "values": {"largest_longitudinal_e_C_per_m2": 0.06, "largest_longitudinal_d_pC_per_N": 1.7, "largest_shear_d_pC_per_N": 3.7, "size_of_hydrostatic_d_pC_per_N": 0.2, "largest_longitudinal_g_mV_m_per_N": 17.0, "largest_thickness_coupling_k2_percent": 0.1, "largest_shear_thickness_coupling_k2_percent": 0.3, "largest_clamped_film_e31f_C_per_m2": 0.09, "largest_harvesting_figure_GPa": 0.08, "e_C_per_m2": {"e14": -0.03, "e16": -0.07, "e21": 0.01, "e22": -0.04, "e23": 0.04, "e25": 0.03, "e34": -0.03, "e36": 0.02}, "d_pC_per_N": {"d14": -1.1, "d16": -3.7, "d21": 0.2, "d22": -1.0, "d23": 1.0, "d25": 1.6, "d34": -2.1, "d36": 1.3}, "elastic_constants_GPa": {"C11": 63.4, "C12": 15.6, "C13": 17.2, "C22": 62.5, "C23": 14.7, "C33": 51.4, "C44": 16.7, "C55": 21.1, "C66": 19.3, "C15": -0.6, "C25": 2.8, "C35": 0.0, "C46": 2.5}}, "structure": {"cell": {"a": 7.74, "b": 11.987, "c": 7.103, "beta": 106.85}, "sites": [["Na", "2a", 0, 0, 0], ["Na", "2a", 0, 0.3093, 0], ["Na", "2a", 0, 0.6753, 0], ["Na", "2b", 0, 0.8465, 0.5], ["Mg", "2b", 0, 0.485, 0.5], ["Ge", "4c", 0.1627, 0.1617, 0.5562], ["Se", "4c", 0.2255, 0.504, 0.2507], ["Se", "4c", 0.2292, 0.6507, 0.7207], ["Se", "4c", 0.2326, 0.3313, 0.7354]], "relaxed_in": "r²SCAN", "starting_structure": "a calculated one from the Materials Project"}, "ground_state": {"method": "r²SCAN", "program": "dft", "energy_above_hull_meV_per_atom": 0, "magnetic_order": "none"}, "notes_on_the_results": {"notes": ["The longitudinal e is largest in size along (x, y, z) = (−0.70, −0.70, 0.15), at +0.06 C/m². Of that, +0.02 comes from the electrons with the atoms held, and +0.04 from the atoms' shifts.", "A plate's most nearly longitudinal thickness vibration has a coupling k² of up to 0.1%, with the plate's normal along (x, y, z) = (−0.67, 0.71, 0.21). Along it, the static permittivity with the cell held is 11.3, and the stiffness against stretching is 56 GPa. A shear thickness vibration's k² is up to 0.3%, with the normal along a. Its motion is along (x, y, z) = (0.00, 1.00, 0.00), with an e of 0.07 C/m² in size and a stiffness at zero field of 19.3 GPa. The static permittivity along that normal is 11.1.", "In a film that its substrate holds in the plane, the transverse coefficient e₃₁,f, which is the charge on its faces for a stretch in the plane, is up to 0.09 C/m² in size, with the film's normal along (x, y, z) = (−0.76, 0.61, 0.20). With that normal, e₃₁,f is +0.09 C/m² for a stretch along (x, y, z) = (0.62, 0.61, 0.49), against +0.03 for one across that. Of the +0.09, +0.02 comes from the electrons with the atoms held, and +0.07 from the atoms' shifts, to which the vibration at 189 cm⁻¹ (70% Mg and 25% Se, by kinetic energy) gives +0.08. The harvesting figure e₃₁,f²/ε is up to 0.08 GPa, with the normal along (x, y, z) = (−0.76, 0.62, 0.19), where the film's relative permittivity is 11.3.", "In size, the largest longitudinal d is 1.7 pC/N, along (x, y, z) = (−0.69, −0.69, 0.24). The largest voltage coefficient g of a plate with electrodes on its faces, which is d over the free crystal's permittivity, both along its normal, is 17.0 mV m/N, along (x, y, z) = (−0.69, −0.69, 0.23). The largest shear coefficient of any cut is 3.7 pC/N in size, with the field along (x, y, z) = (−1.00, 0.00, 0.07), and the shear in a plane that contains the field. The hydrostatic coefficient, which is the polarisation that an equal pressure on all sides gives, is 0.2 pC/N in size. For a field along the polar axis, in whichever sense gives the larger result, the least of the three principal strain coefficients is −1.0 pC/N.", "No total e here reaches 0.1 C/m², and two programs' values can differ by 0.02 C/m², so e and the figures that follow from it are rough."]}, "run_times": {"this_property": ["r²SCAN DFPT Γ-point phonons, permittivity and Born charges with their ground state (13 atoms, 48 k-points, further k-points of its own for the field's response): 69 s on 16 vCPUs (AMD EPYC).", "r²SCAN single point with Berry-phase polarisation, 9 runs (13 atoms, 4×4×4 k-mesh): 19 to 30 s each on 4 vCPUs (AMD EPYC), summing to 3.6 min.", "Together these used 33 vCPU-minutes."]}}